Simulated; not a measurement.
{"formula": "ScMgAuGa", "space_group": "F-43m", "property": "optical response and colour of a metal", "method": {"name": "r²SCAN", "program": "dft", "known_error": "In our tests on 21 metals, its reflectance near 633 nm missed the measured one by 4 percentage points in the median, but by 19 to 28 in copper, TiN and AuAl₂, and in an earlier test by 38 in VN."}, "notes": ["The spectrum is that of independent particles, without local fields or spin–orbit coupling. The free electrons' damping isn't calculated, but taken as 0.1 eV. The transitions between bands are smeared by 0.1 eV, and their lifetimes, which would smooth peaks and dips, are left out.", "A reflectance is a flat surface's at normal incidence, and the colour is that of its mirror reflection in daylight. They and ε are means over polarisations. The film is free-standing and has that mean ε, and the sunlight is AM1.5G. The sphere is far smaller than the wavelength, and a value for a range is a mean over photon energy. The dip is the lowest clear local minimum from 390 to 750 nm, and its place is only rough.", "r²SCAN puts the filled d bands of Au too high, so any transitions from them begin too low, in a true metal by some tenths of an eV.", "The lowest plasmon is taken as the first energy at which ε₁ rises through zero with an ε₂ under 2, or under 5 if that zero is sharp. The strongest peak of energy loss can lie far higher. Over 8 eV ε₁ often grazes zero, so the plasmon can be many eV wide, and another zero could have counted. Its energy hasn't been tested against measurement."], "structure": {"cell": {"a": 6.632}, "sites": [["Sc", "4a", 0, 0, 0], ["Mg", "4b", 0.5, 0.5, 0.5], ["Au", "4c", 0.25, 0.25, 0.25], ["Ga", "4d", 0.75, 0.75, 0.75]], "relaxed_in": "r²SCAN", "starting_structure": "a calculated one from the Open Quantum Materials Database"}, "values": {"unscreened_plasma_energy_of_free_electrons_eV": 5.85, "lowest_plasmon_eV": 12.83, "interband_onset_eV": null, "reflectance_percent": {"450 nm": 57, "550 nm": 44, "633 nm": 50, "650 nm": 50}, "permittivity_at_633_nm": {"ε1": -1.2, "ε2": 14}, "dip_in_reflectance": {"wavelength_nm": 540, "reflectance_percent": 43}, "interband_ε2": {"0.5 eV": 23, "0.75 eV": 36, "1 eV": 36, "1.25 eV": 24, "1.5 eV": 16, "2 eV": 13, "3 eV": 15, "5 eV": 5.4}, "plasmonic_quality_−ε1/ε2_at_633_nm": 0.09, "colour_CIELAB": {"L*": 74, "a*": 6, "b*": -10, "C*": 11}, "sunlight_absorbed_by_an_opaque_piece_percent": 38, "daylight_through_a_10_nm_film_percent": 30, "absorption_of_a_small_sphere_in_water_um2_per_um3": {"400 to 700 nm": 16, "700 to 1350 nm": 6.2}, "mean_interband_ε2_from_800_to_2500_nm": 29}, "ground_state": {"method": "r²SCAN", "program": "dft", "energy_above_hull_meV_per_atom": 28, "magnetic_order": "none"}, "notes_on_the_results": {"notes": ["The mean ε₁ first rises through zero at 2.10 eV, but with an ε₂ of 13 that is too damped to count as a plasmon. The lowest zero that is sharp, or has little loss, is the plasmon at 12.83 eV.", "Up to 8 eV, the mean ε₂ of the transitions between bands has local peaks of 36 at 0.9 eV, 22 at 2.6 eV and 8.1 at 6.5 eV. It is already over 1 at 0.3 eV, the lowest energy that is looked at, so no onset is given. A clear window, in which it stays under 1 just above the plasmon, is looked for only where the plasmon lies under 5 eV.", "Between 0.5 and 5 eV, a small sphere of it in water absorbs with its most prominent peak at 4.80 eV, where its cross-section for each volume is 97 μm² per μm³ and ε is −2.5 + 5.1i. The sphere's plasmon needs ε₁ near −3.5 and a small ε₂."]}, "run_times": {"this_property": ["r²SCAN single point with independent-particle optics (4 atoms, 9×9×9 k-mesh, 55 bands, k·p interpolation between the k-points): 19 s on 4 vCPUs (AMD EPYC)."]}}